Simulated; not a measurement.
{"formula": "KTlPuBr6", "space_group": "P-31c", "property": "electric field gradients and quadrupole couplings", "method": {"name": "r²SCAN+U (U = 1 eV on Pu)", "program": "dft", "known_error": "In our tests on 74 crystals, none a known magnet or with a U, 83 quadrupole couplings lay typically 10% from the measured ones, but small ones can be far off, and in four salts with nearly degenerate d orbitals Fe's Mössbauer splittings were mostly 1.6 to 3 times too large."}, "notes": ["The gradients are for atoms at rest. Vzz is the tensor's principal value of largest size. A coupling is the size of eQVzz/h, for the isotope's tabulated quadrupole moment Q (Stone, IAEA, INDC(NDS)-0833, 2021).", "Spin–orbit coupling is left out, which can move the gradients at and beside Tl and Pu. In our tests it moved some heavy elements' by next to nothing, and Bi's in Bi₂Se₃ by over half.", "We haven't compared a gradient at Tl with measurement, so the known error doesn't cover it.", "The gradients are those of the magnetic state, whose order, uneven filling of the orbitals or slight distortion can give a site a gradient or an asymmetry that the structure's symmetry forbids. Where it makes a site's atoms differ, the largest is given. An NQR line leaves out the hyperfine field of that order, which would split it.", "The remaining notes are on the crystal's structure and ground state.", "r²SCAN+U can choose the wrong magnetic order, or give one to a crystal that really has none."], "caution": "The crystal's structure or ground state is in some doubt; see the notes after the results.", "structure": {"cell": {"a": 7.922, "c": 13.26}, "sites": [["K", "2c", "1/3", "2/3", 0.25], ["Tl", "2b", 0, 0, 0], ["Pu", "2d", "2/3", "1/3", 0.25], ["Br", "12i", 0.05, 0.3858, 0.6264]], "relaxed_in": "r²SCAN+U (U = 1 eV on Pu)", "starting_structure": "a calculated one from the Alexandria database"}, "values": {"sites": {"K": {"Vzz_1e21_V_per_m2": 0.58, "asymmetry": 0.0, "isotope": "39K", "quadrupole_coupling_size_MHz": 0.848, "highest_NQR_line_MHz": 0.424}, "Tl": {"Vzz_1e21_V_per_m2": 3.14, "asymmetry": 0.0}, "Pu": {"Vzz_1e21_V_per_m2": null}, "Br": {"Vzz_1e21_V_per_m2": 13.6, "asymmetry": 0.4, "Vzz_axis": "towards a neighbouring Pu", "isotope": "79Br", "quadrupole_coupling_size_MHz": 101, "highest_NQR_line_MHz": 52.0}}}, "ground_state": {"method": "r²SCAN+U", "program": "dft", "energy_above_hull_meV_per_atom": 41, "magnetic_order": "ferromagnetic", "kind_of_order_is_decided_in_this_method": false}, "notes_on_the_results": {"notes": ["In 10²¹ V/m², Vzz comes out as −17.8 (asymmetry 0.00) at Pu. That isn't given as a value, since the f shell may be partly filled, and this calculation can't be relied on for which of its orbitals are filled.", "By Löwdin's projections, Br's p orbital along the axis of Vzz holds 1.69 electrons, and the two across it 1.83 each on average. These counts move charge from anions to cations, so they compare only between sites with like neighbours, and to about 0.03 electron. In our tests an imbalance of under 0.2 electron followed the gradient poorly.", "The remaining notes are on the crystal's structure and ground state.", "The ground state's moments on plutonium are the spins alone, without the orbital moments that spin–orbit coupling brings. The real moments on plutonium, and their order, may be quite different, or they may vanish.", "The magnetic order is undecided, since the lowest states are too close to rank with confidence. The spins lie 7.9 Å or more apart and hardly couple, so they would be paramagnetic at all but the lowest temperatures.", "The electrons with a U may settle in several states, and this is the lowest that a search found in this cell."]}, "run_times": {"this_property": ["r²SCAN+U single point with electric field gradients (18 atoms, 100 k-points, spin-polarised): 55 s on 16 vCPUs (Intel Xeon).", "r²SCAN+U single point (18 atoms, 100 k-points, spin-polarised): 80 s on 16 vCPUs (Intel Xeon).", "Together these used 36 vCPU-minutes."]}}